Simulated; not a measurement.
{"formula": "ScNi12B6", "space_group": "R-3m", "property": "relaxed structure and formation energy", "method": {"name": "r²SCAN", "program": "dft", "known_error": "On alloys and other crystals with few anions or none in our tests, it missed measured formation enthalpies by 0.05 eV per atom and volumes by 1.5% on average. Its competing phases and elements may have used any of our builds. Put on one zero, their energies agreed within 0.13 meV per atom in nine of ten, but about one magnetic run in fifty ended in another state."}, "notes": ["A learned potential took the relaxation's first steps, and DFT finished it. No distortion of lower symmetry was looked for, except any that an order of spins or orbitals brings, so the crystal may be unstable against one.", "The hull is built from a list of measured and predicted phases of these elements, in the same method. Most of those were relaxed by a learned potential and then loosely by DFT, which in a few left the potential's cell as it was.", "In our tests the cohesive energies of 22 transition metals missed by 0.4 eV per atom on average, and a compound carries its elements' errors in proportion.", "The states at the Fermi level are averaged over about 0.1 eV.", "A label such as Ni1 counts that element's sites, in the structure's order.", "The formation energy is relative to hcp Sc (ferromagnetic in r²SCAN, unlike the real metal; the moments lower that metal by about 40 meV per Sc atom), ferromagnetic fcc Ni and α-rhombohedral B.", "Our list of phases has no other structure of this formula, so none was compared."], "structure": {"cell": {"a": 9.378, "c": 7.239}, "sites": [["Sc", "3a", 0, 0, 0], ["Ni", "18g", 0.3704, 0, 0.5], ["Ni", "18h", 0.0879, 0.9121, 0.3611], ["B", "18h", 0.1468, 0.8532, 0.6154]], "relaxed_in": "r²SCAN", "before_relaxation": {"source": "a calculated one from the Alexandria database", "space_group": "R-3m", "cell": {"a": 9.472, "c": 7.295}, "sites": [["Sc", "3a", 0, 0, 0], ["Ni", "18g", 0.3705, 0, 0.5], ["Ni", "18h", 0.0879, 0.9121, 0.3604], ["B", "18h", 0.1464, 0.8536, 0.6152]]}}, "values": {"formation_energy_eV_per_atom": -0.35, "energy_above_hull_meV_per_atom": 20, "cohesive_energy_eV_per_atom": 5.46, "band_gap_eV": 0.0, "states_at_fermi_level_per_eV_per_atom": 0.48, "unenhanced_sommerfeld_coefficient_mJ_per_K2_per_mol_of_atoms": 1.12, "density_g_per_cm3": 7.36, "volume_Å3_per_atom": 9.67, "magnetic_order": "none", "dimensions_of_bonding": 3, "is_polar": false, "nearest_neighbours_Å": {"Ni–B": 2.02, "Sc–Ni": 2.98}, "neighbours": {"Sc": "18 Ni (6 at 2.98 and 12 at 3.20 Å) and 6 B at 3.05 Å", "Ni1": "4 B (2 at 2.02 and 2 at 2.03 Å), 7 Ni at 2.43 to 2.55 Å and 2 Sc at 3.20 Å", "Ni2": "3 B (1 at 2.08 and 2 at 2.09 Å), 9 Ni at 2.44 to 2.59 Å and 1 Sc at 2.98 Å [1 more B at 2.76 Å]", "B": "7 Ni at 2.02 to 2.09 Å and 1 Sc at 3.05 Å [BNi₇Sc square antiprism]"}, "lowest_mixture_of_other_formulas": [{"formula": "Ni2B", "space_group": "I4/mcm", "share_of_atoms": 0.632, "formation_energy_eV_per_atom": -0.288, "structure_is_from": "the Materials Project"}, {"formula": "Sc3Ni20B6", "space_group": "Fm-3m", "share_of_atoms": 0.305, "formation_energy_eV_per_atom": -0.429, "structure_is_from": "the Materials Project"}, {"formula": "ScB2", "space_group": "P6/mmm", "share_of_atoms": 0.063, "formation_energy_eV_per_atom": -0.903, "structure_is_from": "the Materials Project"}], "energy_above_that_mixture_meV_per_atom": 20}, "notes_on_the_results": {"notes": ["The relaxed crystal is itself among the listed phases, one built by analogy with a form of YNi₁₂B₆.", "No lower state came from starting with parallel or opposed spins."]}, "run_times": {"relaxation_and_ground_state": ["The learned potential PET-OMat, first guess at the structure, which DFT may not use (19 atoms): 8 s on 4 vCPUs (Intel Xeon).", "r²SCAN single point, 7 runs (19 atoms): from 18 s (176 k-points, light settings) to 60 s (176 k-points, spin-polarised, light settings) on 4 vCPUs (Intel Xeon), summing to 4.0 min.", "r²SCAN single point, 5 runs: from 19 s (19 atoms, 540 k-points) to 56 s (38 atoms, 108 k-points, spin-polarised, light settings) on 16 vCPUs (Intel Xeon), summing to 3.2 min.", "r²SCAN relaxation (19 atoms, 208 k-points, 7 steps): 22 s on 16 vCPUs (Intel Xeon).", "r²SCAN single point with band energies (19 atoms, 7×7×7 k-mesh, bands at 164 k-points): 18 s on 16 vCPUs (Intel Xeon).", "Together these used 79 vCPU-minutes."]}}